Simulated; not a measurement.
{"molecule": "MoHCl3", "what": "The cross section and rate for the ionisation of trichlorohydridomolybdenum by electrons, with its polarisability, in the gas", "formula": "HCl3Mo", "about": "Each species is calculated as one molecule in vacuum, in its lowest form found. Molecules are chosen to fill series, and some have never been made.", "series": ["The ions of MHCl3, in the gas", "The ions of MoCl3X, in the gas", "The ions of MoHₙCl3, in the gas", "The ions of MoH₄₋ₙClₙ, in the gas", "The ions of MoHClₙ, in the gas"], "method": {"structure": "The lowest form found of the neutral, a triplet, from starts that the learned potential OrbMol-v2 proposed. It was relaxed in ωB97X-D3(BJ), in PySCF.", "cross_section": "The binary-encounter-Bethe (BEB) model of Kim and Rudd (Phys. Rev. A 50, 3954), a formula with no fitted constant, on the binding and kinetic energies of Hartree–Fock orbitals from PySCF 2.15.1. Those are in def2-TZVP. The level with the largest share (82%) of the orbital that ωB97X-D3(BJ)'s ion lacks is moved to ωB97M-V's vertical ionisation energy, as is any that lies above that, and the others keep Hartree–Fock's energies, which are often too deep. The rates depend strongly on those levels, so they're rougher than the peak. It's the total over all the ions that a collision gives, but leaves out excitation followed by autoionisation. Orbitals of like energies are listed together. Atoms beyond Ne have that basis uncontracted, and SBKJC core potentials, after Huo and Kim (Chem. Phys. Lett. 319, 576). Ionisation from those cores is left out.", "on_G₀W₀'s_levels": "The same sum, on ωB97X-D3(BJ)'s orbitals in that basis, with their binding energies from PySCF's G₀W₀ (density-fitted, by analytic continuation), and with no level moved. Each estimates a band of the photoelectron spectrum, without spin–orbit coupling, though beyond about 20 eV a real band often breaks up into satellites. Levels that DFT puts deeper than 40 eV only keep DFT's energies, and are marked so. A level's make-up is Löwdin's, in the free atoms' orbitals. Each spin has levels of its own, which only roughly stand for the ion's multiplets.", "dipole_and_polarisability": "ωB97M-V without its VV10 term, in PySCF, with all electrons in x2c-TZVPPall and diffuse functions. The polarisability is the electronic part alone, from the dipole in small static fields."}, "checks_against_measurements": ["On 1 measured peak cross section of a transition metal's compound, BEB on Hartree–Fock's levels is off by 0.30 Å² (2.0%), but that is too few to judge. BEB on G₀W₀'s levels is off by 9.7%.", "The rates, and the cross sections away from the peak, aren't checked.", "On 23 measured first photoelectron bands of transition metals' compounds (mostly closed shells), G₀W₀ is off by a mean of 0.25 eV (2.6%) and at most 0.7 eV, which passes the limit of 5% that was set beforehand. Their deeper levels aren't checked.", "On 16 measured polarisabilities (of hydrides, halides, three metallocenes and OsO4), ωB97M-V is off by a mean of 0.31 Å³ (3.6%), which passes the limit of 6% that was set beforehand, as do its trends. It had no case like this one, so this counts as unchecked."], "vertical_ionisation_energy_eV": {"ωB97M-V": 9.21, "PBE0-D3(BJ)": 9.09, "r²SCAN-D4": 8.86, "B2GP-PLYP-D3(BJ)": 8.89, "CCSD(T)": 9.01}, "Hartree–Fock_orbitals_[binding_eV,kinetic_eV,electrons]": [[11.5, 42.6, 2, "moved to the ionisation energy"], [12.9, 23.8, 2], [13.4, 23.1, 5], [13.8, 23.0, 4], [13.9, 26.0, 1], [15.0, 28.8, 4], [15.3, 26.6, 2], [15.9, 39.0, 2], [29.9, 16.0, 6], [50.8, 50.6, 1], [52.1, 50.2, 2], [55.8, 50.0, 3], [83.6, 33.2, 1], [86.8, 32.8, 1]], "BEB_cross_section_Å²": {"10 eV": 0.105, "12 eV": 0.381, "15 eV": 1.43, "20 eV": 4.89, "30 eV": 9.33, "50 eV": 12.9, "70 eV": 13.6, "100 eV": 13.2, "200 eV": 10.4, "500 eV": 6.04, "1000 eV": 3.65}, "its_peak": {"eV": 73, "Å²": 13.6}, "BEB_rate_coefficient_for_Maxwellian_electrons_m³_per_s": {"kT = 2 eV": {"value": 2.7e-16, "with_the_methods'_highest_and_lowest_ionisation_energies": [2.7e-16, 3.1e-16]}, "kT = 3 eV": {"value": 2.3e-15, "with_the_methods'_highest_and_lowest_ionisation_energies": [2.3e-15, 2.5e-15]}, "kT = 5 eV": {"value": 1.7e-14, "with_the_methods'_highest_and_lowest_ionisation_energies": [1.7e-14, 1.7e-14]}, "kT = 10 eV": {"value": 9.2e-14, "with_the_methods'_highest_and_lowest_ionisation_energies": [9.2e-14, 9.4e-14]}}, "on_G₀W₀'s_levels": {"G₀W₀_levels_[binding_eV,kinetic_eV,electrons,make-up]": [[9.3, 49.2, 2, "58% Mo 4d, 41% Cl 3p"], [12.1, 24.2, 2, "100% Cl 3p"], [12.4, 23.7, 3, "90% Cl 3p"], [12.4, 24.4, 1, "52% H 1s, 24% Mo 4d"], [12.7, 26.0, 1, "49% H 1s, 29% Mo 4d"], [12.8, 23.8, 5, "93% Cl 3p"], [13.4, 30.5, 2, "61% Cl 3p, 38% Mo 4d"], [14.0, 28.8, 5, "72% Cl 3p, 23% Mo 4d"], [14.2, 27.2, 1, "79% Cl 3p"], [25.1, 16.2, 6, "91% Cl 3s"], [46.0, 50.4, 1, "98% Mo 4p", "DFT's"], [47.0, 50.0, 2, "98% Mo 4p", "DFT's"], [48.4, 50.0, 3, "98% Mo 4p", "DFT's"], [74.7, 33.2, 2, "98% Mo 4s", "DFT's"]], "BEB_cross_section_Å²": {"10 eV": 0.0811, "12 eV": 0.326, "15 eV": 2.27, "20 eV": 6.25, "30 eV": 11.2, "50 eV": 14.9, "70 eV": 15.5, "100 eV": 14.9, "200 eV": 11.6, "500 eV": 6.7, "1000 eV": 4.03}, "its_peak": {"eV": 70, "Å²": 15.6}, "BEB_rate_coefficient_for_Maxwellian_electrons_m³_per_s": {"kT = 2 eV": 3.3e-16, "kT = 3 eV": 3e-15, "kT = 5 eV": 2.1e-14, "kT = 10 eV": 1.1e-13}, "agreement": "Its first level, at 9.30 eV, is 1% above ωB97M-V's vertical ionisation energy without its spin–orbit shift. Its peak is 15% above that on Hartree–Fock's levels, and its rate at kT = 3 eV is 30% above theirs."}, "in_ωB97M-V": {"dipole_moment_D": 0.3, "mean_polarisability_Å³": 12.8}, "atoms_in_ωB97X-D3(BJ)_Å": "Mo 0.000 0.000 0.000; H -0.162 1.027 -1.276; Cl 1.374 1.213 1.255; Cl 0.856 -1.754 -1.061; Cl -2.127 -0.120 0.631", "run_times": ["ωB97X-D3(BJ) relaxations of a neutral species, with its vibrations, and its single points in four functionals and with spin–orbit coupling, and its ions at that structure, its Hartree–Fock orbitals and its dipole in small fields, in PySCF (5 atoms): 1,550 s on 4 vCPUs (AMD EPYC).", "ωB97X-D3(BJ) single points of a neutral and its cation, with the neutral's Hartree–Fock orbitals and G0W0 levels, in PySCF (5 atoms): 101 s on 4 vCPUs (Intel Xeon)."]}